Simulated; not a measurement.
{"material": "amorphous SiO₂/largely crystalline HfO₂ with an oxide layer of Ag, at 10.9×10¹⁴ cations/cm²", "family": "thinner and thicker dipole layers between amorphous silica and largely crystalline hafnia", "design": {"dopant": "Ag", "codopant": null, "share": 50, "cations": 12}, "added_cations_1e14_per_cm2": {"Ag": 10.88}, "method": "Learned potentials made this structure. NEP89 quenched the two films, and PET-MAD relaxed them, and then, with every mass set to 25 u, melted the middle of the stack at 5000 K, held it at 3200 K for 4.5 ps, cooled it to 1400 K in 9 ps and then to 100 K, and relaxed it. r²SCAN at 500 eV (PAW, Γ point, dipole correction) then relaxed it for up to 12 steps, towards 0.12 eV/Å. Atoms tagged 0 stayed where the potentials put them, and those tagged 2 moved as one body. The undoped stacks' and crystalline oxides' values were calculated beforehand in the DFT code, with the same PAW files. A threshold shift is the vacuum step of a blank, which is the same stack with a layer of HfO₂, less this stack's. The blank's layer has as many cations as this one. What HSE06 adds to the blank is taken from a blank with eight. No cell was tested for whether bonds still join the silica to the hafnia.", "check_against_measurements": "At this dose the method failed its check. With La, Al and Y, mean shifts from the blank were 0.37 V off, where predicting no shift gives 0.29, though the three came out in the measured order. From the stack with no layer, which wasn't the check's zero, they were 0.20 V off. The measured values were interpolated or scaled from other doses, and the other elements and quantities are unchecked at this one. No measured shift was compared for Ag.", "limits": "There is no silicon channel, gate metal or fixed charge, and the layer was put at the interface by hand. The potentials have no explicit long-range electrostatics. PET-MAD's energies favour large dipoles more than r²SCAN's do, so it probably exaggerates differences between layers. The slab's free faces can set its gap. The melt's height is fixed by an assumed volume for each oxide, which the added thickness mostly repeats.", "note": "This is one small glass. Its step scatters from glass to glass by 0.6 to 1.2 V, depending on the layer, so only the mean of many is a prediction. A state's shares are as the DFT code divides it among the atoms, and another division would give other shares.", "zero_of_the_shifts": "The blank only adds HfO₂ to HfO₂, which should shift nothing, yet its vacuum step lies 0.41 ± 0.05 V from that of the stack with no layer, for an unknown cause. So the zero of these shifts is unsure by about that much, and those from the blank were mostly more negative than the measured ones.", "threshold_shift_of_all_cells_V": {"mean": -1.134, "standard_error": 0.082, "cells": 111, "mean_from_the_stack_with_no_layer": -0.73}, "r2SCAN": {"vacuum_step_hafnia_less_silica_eV": 0.041, "slab_gap_eV": 0.647, "highest_filled_state_shares": {"O": 0.4, "Si": 0.02, "Hf": 0.01, "Ag": 0.57}, "lowest_empty_state_shares": {"O": 0.33, "Si": 0.01, "Hf": 0.01, "Ag": 0.64}, "threshold_shift_V": -2.032, "largest_force_left_eV_per_angstrom": 0.487, "dopants": {"Ag": {"effective_coordination_number": 2.57, "oxygen_bond_angstrom": 2.269, "share_of_its_oxygens_on_Si": 0.67, "share_of_its_oxygens_on_Hf": 0.43}}, "Si_O_Si_bridges": 43, "oxygens_on_one_Si": 10, "O_O_bonds": 0}, "structure_from_the_learned_potentials": {"cell_angstrom": [10.5, 10.5, 30.0], "elements": "O O Si O Si Si Si O O O O Si O O O O O O O Si O Si O Si O Si Si O O Si O Si O O O O O Si O O Si O Si Si O O Si O O O O Si Si O O O Si O Si O O O O O O O O Si O Si Si O Hf O O Hf O Hf O O Hf O Hf O O O O O Hf Hf O O Hf O O O O Hf O O Hf O O O O O O O Hf Hf O O O O Hf O Hf O Hf Hf O O Hf Hf Hf O O Hf O O Hf O Hf O O O O Hf O Hf O O O O O O Ag Ag Ag Ag Ag Ag O O Ag Ag Ag O Ag O Ag Ag", "tags": "011100011011011010010101011011011011110001000101111110110001100010011101221111111222212112211211212112111122122121222221122211212222211122112121111111111111111111", "positions_angstrom": [[1.367, 3.552, 9.118], [1.96, 5.248, 11.015], [6.966, 4.729, 9.635], [5.787, 2.513, 11.644], [2.68, 0.043, 7.323], [1.785, 3.06, 7.622], [7.221, 2.867, 6.007], [4.462, 9.126, 13.303], [0.763, 8.111, 11.752], [1.906, 1.447, 7.555], [7.792, 0.897, 10.952], [4.218, 7.59, 13.848], [5.672, 4.278, 8.71], [0.921, 9.591, 13.92], [5.167, 6.694, 12.811], [3.459, 10.0, 8.669], [0.15, 1.85, 13.707], [0.466, 3.497, 6.697], [2.461, 7.602, 8.649], [10.009, 3.097, 12.869], [6.526, 1.433, 5.606], [1.107, 8.054, 13.377], [8.234, 2.994, 7.359], [7.57, 9.849, 10.651], [9.153, 5.465, 6.629], [6.501, 5.74, 12.635], [7.376, 2.387, 11.361], [6.089, 9.77, 6.84], [8.878, 8.925, 10.928], [4.732, 9.497, 11.761], [8.081, 5.749, 8.948], [10.464, 9.286, 10.93], [0.398, 3.274, 11.532], [5.876, 3.805, 6.22], [8.866, 10.391, 13.652], [0.194, 0.18, 11.694], [6.383, 5.5, 10.971], [1.773, 3.692, 10.713], [10.291, 7.312, 7.942], [7.688, 7.738, 7.418], [4.943, 3.433, 7.531], [8.432, 2.786, 12.544], [8.811, 6.591, 7.75], [9.366, 3.856, 6.477], [3.839, 0.305, 6.176], [3.851, 8.469, 10.81], [5.399, 0.698, 6.572], [3.12, 2.821, 11.067], [10.448, 7.061, 13.943], [8.043, 6.332, 12.883], [2.577, 7.421, 13.642], [3.229, 4.228, 17.443], [9.209, 6.007, 14.012], [5.242, 8.067, 8.63], [6.371, 4.484, 13.595], [10.178, 1.223, 19.119], [3.756, 8.474, 9.201], [8.5, 3.417, 5.088], [6.584, 8.789, 8.007], [3.902, 2.029, 13.518], [3.394, 3.136, 16.308], [1.533, 9.385, 7.027], [3.312, 3.668, 7.32], [7.314, 9.8, 9.056], [4.242, 0.466, 11.384], [0.505, 9.265, 9.42], [5.182, 1.82, 7.762], [10.368, 0.258, 13.323], [8.599, 6.08, 15.526], [4.237, 1.991, 11.981], [1.046, 8.33, 8.206], [7.739, 3.423, 10.157], [8.36, 9.556, 23.378], [4.862, 0.492, 24.905], [9.884, 4.505, 13.729], [1.347, 0.005, 19.678], [6.642, 1.24, 19.181], [4.967, 5.318, 19.563], [6.539, 9.233, 19.296], [3.03, 9.182, 19.268], [10.09, 2.591, 20.732], [10.107, 5.424, 23.096], [1.355, 4.305, 23.382], [3.11, 0.168, 23.093], [3.108, 5.416, 23.087], [3.103, 6.308, 19.431], [10.11, 0.173, 23.085], [4.57, 5.178, 17.512], [1.288, 5.353, 19.528], [6.61, 6.892, 24.478], [1.358, 0.49, 24.906], [9.95, 3.931, 19.165], [4.805, 0.027, 19.406], [1.355, 2.932, 24.856], [4.927, 6.777, 21.017], [1.315, 1.494, 21.098], [4.854, 2.934, 24.86], [8.338, 5.29, 19.694], [3.107, 2.89, 22.9], [10.042, 6.432, 19.185], [6.618, 2.572, 20.758], [8.357, 5.744, 24.912], [3.262, 3.778, 19.08], [8.358, 9.281, 21.189], [1.364, 9.297, 21.292], [2.99, 1.167, 19.265], [10.108, 8.147, 22.899], [6.608, 8.145, 22.895], [6.603, 7.919, 20.768], [10.109, 6.894, 24.484], [4.859, 5.742, 24.901], [8.355, 6.744, 21.09], [10.11, 2.897, 22.898], [8.392, 4.034, 21.279], [3.11, 6.889, 24.475], [3.109, 8.142, 22.891], [10.11, 1.64, 24.48], [6.61, 0.173, 23.088], [6.61, 1.638, 24.483], [3.112, 2.573, 20.745], [8.387, 1.499, 20.942], [8.36, 0.491, 24.906], [1.359, 9.556, 23.377], [3.109, 1.639, 24.484], [10.086, 7.887, 20.774], [4.822, 4.025, 21.206], [8.358, 8.186, 24.852], [3.128, 7.861, 20.779], [4.858, 8.184, 24.849], [8.361, 2.932, 24.854], [4.858, 4.301, 23.381], [6.61, 5.42, 23.09], [8.359, 4.308, 23.384], [10.19, 9.217, 19.303], [4.842, 0.259, 17.377], [6.692, 6.474, 19.175], [1.361, 8.184, 24.85], [4.86, 9.555, 23.377], [4.854, 1.495, 20.928], [8.338, 10.449, 19.409], [1.361, 5.743, 24.907], [1.373, 4.037, 21.106], [6.604, 2.894, 22.903], [4.822, 9.286, 21.225], [6.683, 3.978, 19.309], [4.738, 7.266, 15.305], [6.329, 1.993, 17.017], [7.71, 3.208, 15.051], [4.939, 8.927, 16.502], [9.103, 2.454, 17.362], [8.293, 0.448, 15.582], [4.816, 3.735, 14.854], [6.302, 9.25, 11.439], [8.323, 10.037, 17.432], [4.011, 5.791, 10.774], [8.403, 8.071, 16.62], [6.35, 5.639, 16.227], [1.295, 6.8, 21.011], [10.263, 5.015, 16.608], [1.754, 4.963, 17.483], [4.128, 0.941, 15.415], [10.376, 6.043, 10.818]]}, "structure_after_r2SCAN": {"cell_angstrom": [10.5, 10.5, 30.0], "elements": "O O Si O Si Si Si O O O O Si O O O O O O O Si O Si O Si O Si Si O O Si O Si O O O O O Si O O Si O Si Si O O Si O O O O Si Si O O O Si O Si O O O O O O O O Si O Si Si O Hf O O Hf O Hf O O Hf O Hf O O O O O Hf Hf O O Hf O O O O Hf O O Hf O O O O O O O Hf Hf O O O O Hf O Hf O Hf Hf O O Hf Hf Hf O O Hf O O Hf O Hf O O O O Hf O Hf O O O O O O Ag Ag Ag Ag Ag Ag O O Ag Ag Ag O Ag O Ag Ag", "tags": "011100011011011010010101011011011011110001000101111110110001100010011101221111111222212112211211212112111122122121222221122211212222211122112121111111111111111111", "positions_angstrom": [[1.367, 3.552, 9.118], [1.848, 5.247, 11.041], [6.936, 4.769, 9.648], [5.788, 2.516, 11.684], [2.68, 0.043, 7.323], [1.785, 3.06, 7.622], [7.221, 2.867, 6.007], [4.394, 9.213, 13.288], [0.697, 8.075, 11.749], [1.906, 1.447, 7.555], [7.808, 0.946, 10.901], [4.18, 7.685, 13.83], [5.672, 4.278, 8.71], [0.937, 9.563, 13.912], [5.222, 6.812, 12.859], [3.459, 10.0, 8.669], [0.139, 1.807, 13.712], [0.466, 3.497, 6.697], [2.461, 7.602, 8.649], [10.018, 3.043, 12.834], [6.526, 1.433, 5.606], [1.074, 8.021, 13.361], [8.234, 2.994, 7.359], [7.558, 9.894, 10.648], [9.153, 5.465, 6.629], [6.505, 5.798, 12.608], [7.37, 2.41, 11.387], [6.089, 9.77, 6.84], [8.853, 8.954, 10.921], [4.7, 9.572, 11.752], [8.081, 5.749, 8.948], [10.444, 9.27, 10.92], [0.4, 3.145, 11.486], [5.876, 3.805, 6.22], [8.885, 10.304, 13.59], [0.218, 0.158, 11.68], [6.326, 5.579, 10.949], [1.749, 3.685, 10.711], [10.291, 7.312, 7.942], [7.688, 7.738, 7.418], [4.943, 3.433, 7.531], [8.427, 2.75, 12.586], [8.811, 6.591, 7.75], [9.366, 3.856, 6.477], [3.839, 0.305, 6.176], [3.853, 8.509, 10.808], [5.399, 0.698, 6.572], [3.151, 2.9, 11.05], [10.427, 7.04, 13.976], [8.081, 6.309, 12.813], [2.566, 7.408, 13.554], [3.167, 4.631, 17.468], [9.23, 5.931, 13.961], [5.242, 8.067, 8.63], [6.321, 4.525, 13.531], [10.138, 1.699, 19.201], [3.756, 8.474, 9.201], [8.5, 3.417, 5.088], [6.584, 8.789, 8.007], [3.85, 2.163, 13.53], [3.276, 3.555, 16.3], [1.533, 9.385, 7.027], [3.312, 3.668, 7.32], [7.314, 9.8, 9.056], [4.185, 0.535, 11.396], [0.505, 9.265, 9.42], [5.182, 1.82, 7.762], [10.394, 0.221, 13.3], [8.528, 5.805, 15.416], [4.222, 2.056, 12.003], [1.046, 8.33, 8.206], [7.719, 3.494, 10.223], [8.274, 9.985, 23.422], [4.776, 0.92, 24.95], [9.977, 4.503, 13.576], [1.272, 0.442, 19.744], [6.492, 1.694, 19.252], [4.88, 5.73, 19.558], [6.542, 9.664, 19.304], [2.927, 9.592, 19.333], [10.037, 3.059, 20.792], [10.022, 5.853, 23.141], [1.27, 4.734, 23.426], [3.024, 0.597, 23.138], [3.022, 5.844, 23.132], [3.01, 6.723, 19.468], [10.024, 0.602, 23.13], [4.502, 5.6, 17.509], [1.179, 5.804, 19.564], [6.524, 7.32, 24.523], [1.272, 0.919, 24.951], [9.883, 4.393, 19.203], [4.694, 0.459, 19.493], [1.27, 3.361, 24.901], [4.879, 7.197, 20.996], [1.249, 1.923, 21.159], [4.769, 3.362, 24.905], [8.268, 5.715, 19.728], [3.022, 3.318, 22.944], [9.952, 6.9, 19.217], [6.498, 3.036, 20.806], [8.271, 6.172, 24.957], [3.272, 4.174, 19.09], [8.267, 9.73, 21.258], [1.26, 9.715, 21.324], [2.916, 1.593, 19.311], [10.023, 8.575, 22.944], [6.523, 8.574, 22.94], [6.531, 8.369, 20.836], [10.024, 7.323, 24.529], [4.773, 6.171, 24.946], [8.249, 7.182, 21.115], [10.024, 3.326, 22.943], [8.326, 4.47, 21.313], [3.024, 7.317, 24.519], [3.023, 8.57, 22.936], [10.025, 2.069, 24.524], [6.525, 0.601, 23.133], [6.524, 2.067, 24.528], [3.037, 3.011, 20.798], [8.305, 1.956, 20.969], [8.274, 0.919, 24.95], [1.273, 9.984, 23.422], [3.024, 2.067, 24.529], [9.988, 8.335, 20.818], [4.736, 4.457, 21.228], [8.273, 8.614, 24.896], [3.038, 8.26, 20.823], [4.772, 8.612, 24.894], [8.275, 3.361, 24.898], [4.773, 4.729, 23.426], [6.524, 5.848, 23.134], [8.274, 4.736, 23.428], [10.043, 9.7, 19.345], [4.652, 0.458, 17.427], [6.647, 6.95, 19.113], [1.276, 8.613, 24.895], [4.775, 9.983, 23.422], [4.748, 1.919, 21.018], [8.286, 10.975, 19.546], [1.275, 6.172, 24.952], [1.294, 4.47, 21.121], [6.518, 3.322, 22.947], [4.772, 9.71, 21.227], [6.613, 4.447, 19.361], [4.594, 7.44, 15.331], [6.396, 1.807, 16.888], [7.626, 3.522, 15.186], [4.572, 9.116, 16.537], [9.168, 2.59, 17.286], [8.42, 0.335, 15.484], [4.76, 3.988, 14.869], [6.275, 9.344, 11.45], [8.211, 10.951, 17.476], [3.894, 5.841, 10.996], [7.226, 8.43, 17.476], [6.284, 5.982, 16.129], [1.196, 7.232, 21.046], [10.166, 5.217, 16.754], [1.679, 5.349, 17.546], [4.045, 1.262, 15.479], [10.243, 5.97, 10.918]]}, "run_times": ["melt and quench of 2 cells with the learned potential PET-MAD, 64 runs (162 atoms): 2,714 to 6,648 s each on 4 vCPUs (AMD EPYC, Intel Xeon).", "r²SCAN relaxation, 126 runs (162 atoms): 126 to 1,139 s each on 16 vCPUs (AMD EPYC, Intel Xeon).", "HSE06 single point, 3 runs (162 atoms): 479 to 527 s each on 16 vCPUs (AMD EPYC)."]}